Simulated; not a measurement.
{"formula": "RbLiCoCl4", "space_group": "P2_1/m", "property": "electric field gradients and quadrupole couplings", "method": {"name": "r²SCAN+U+rVV10 (U = 2.3 eV on Co)", "program": "dft", "known_error": "In our tests on 74 crystals, none a known magnet or with a U, 83 quadrupole couplings lay typically 10% from the measured ones, but small ones can be far off, and in four salts with nearly degenerate d orbitals Fe's Mössbauer splittings were mostly 1.6 to 3 times too large."}, "notes": ["The gradients are for atoms at rest. Vzz is the tensor's principal value of largest size. A coupling is the size of eQVzz/h, for the isotope's tabulated quadrupole moment Q (Stone, IAEA, INDC(NDS)-0833, 2021). A site's number counts its element's sites in the structure's order.", "The gradients are those of the magnetic state, whose order, uneven filling of the orbitals or slight distortion can give a site a gradient or an asymmetry that the structure's symmetry forbids. Where it makes a site's atoms differ, the largest is given. An NQR line leaves out the hyperfine field of that order, which would split it.", "The remaining notes are on the crystal's structure and ground state.", "In our tests on five chlorides and bromides, the gap in r²SCAN with a U was up to 1.5 eV too narrow.", "r²SCAN+U+rVV10 can choose the wrong magnetic order, or give one to a crystal that really has none."], "caution": "Some of these results are doubtful; see the notes after them.", "structure": {"cell": {"a": 5.954, "b": 6.89, "c": 8.697, "beta": 103.62}, "sites": [["Rb", "2e", 0.2771, 0.25, 0.4147], ["Li", "2e", 0.6367, 0.25, 0.0069], ["Co", "2e", 0.1373, 0.25, 0.8101], ["Cl", "2e", 0.0374, 0.25, 0.0439], ["Cl", "2e", 0.8399, 0.25, 0.5948], ["Cl", "4f", 0.3945, 0.0056, 0.7961]], "relaxed_in": "r²SCAN+U+rVV10 (U = 2.3 eV on Co)", "starting_structure": "a calculated one from the Alexandria database"}, "values": {"sites": {"Rb": {"Vzz_1e21_V_per_m2": -1.37, "asymmetry": 0.75, "isotope": "87Rb", "quadrupole_coupling_size_MHz": 4.41, "highest_NQR_line_MHz": 2.4}, "Li": {"Vzz_1e21_V_per_m2": 0.016, "asymmetry": 0.86, "isotope": "7Li", "quadrupole_coupling_size_MHz": 0.015, "highest_NQR_line_MHz": 0.009}, "Co": {"Vzz_1e21_V_per_m2": 1.16, "asymmetry": 0.79, "isotope": "59Co", "quadrupole_coupling_size_MHz": 11.8, "highest_NQR_line_MHz": 2.36}, "Cl1": {"Vzz_1e21_V_per_m2": 9.63, "asymmetry": 0.64, "Vzz_axis": "towards a neighbouring Co", "isotope": "35Cl", "quadrupole_coupling_size_MHz": 19.0, "highest_NQR_line_MHz": 10.1}, "Cl2": {"Vzz_1e21_V_per_m2": 8.83, "asymmetry": 0.13, "Vzz_axis": "towards a neighbouring Co", "isotope": "35Cl", "quadrupole_coupling_size_MHz": 17.4, "highest_NQR_line_MHz": 8.74}, "Cl3": {"Vzz_1e21_V_per_m2": 7.57, "asymmetry": 0.26, "Vzz_axis": "towards a neighbouring Co", "isotope": "35Cl", "quadrupole_coupling_size_MHz": 15.0, "highest_NQR_line_MHz": 7.56}}}, "ground_state": {"method": "r²SCAN+U+rVV10", "program": "dft", "energy_above_hull_meV_per_atom": 51, "magnetic_order": "antiferromagnetic"}, "notes_on_the_results": {"notes": ["By Löwdin's projections, Cl1's p orbital along the axis of Vzz holds 1.80 electrons, and the two across it 1.95 each on average; Cl2's p orbital along the axis of Vzz holds 1.80 electrons, and the two across it 1.95 each on average; Cl3's p orbital along the axis of Vzz holds 1.82 electrons, and the two across it 1.93 each on average. These counts move charge from anions to cations, so they compare only between sites with like neighbours, and to about 0.03 electron. In our tests an imbalance of under 0.2 electron followed the gradient poorly.", "Where the asymmetry is near 1, Vzz's sign and axis say little.", "The remaining notes are on the crystal's structure and ground state.", "The electrons with a U may settle in several states, and this is the lowest that a search found in this cell."]}, "run_times": {"this_property": ["r²SCAN+U+rVV10 single point with electric field gradients (14 atoms, 120 k-points, spin-polarised): 57 s on 16 vCPUs (Intel Xeon).", "r²SCAN+U+rVV10 single point (14 atoms, 120 k-points, spin-polarised): 58 s on 16 vCPUs (Intel Xeon).", "Together these used 31 vCPU-minutes."]}}